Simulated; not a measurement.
{"title": "HF breaking the Ge–Si back bond of (*Si)₂(*SiF)GeF, on Si(100)-(2×1), with one F on each dimer atom", "sort": "cleavage of a back bond", "process": "chemical etching, by neutral molecules or atoms in a vacuum, with no ions, light or solvent", "equation": "(*Si)₂(*SiF)GeF + HF(g) → (*Si)(*SiF)GeF₂ + *SiH", "notation": "A star marks an atom that is bound to the rest of the solid, a dot a dangling bond, and (g) one molecule or atom in the gas.", "surface": "Si(100)-(2×1), with one F on each dimer atom. Ge took the place of the reacting Si atom.", "molecules": ["HF, hydrogen fluoride"], "series": [{"series": "A molecule breaks one of a surface atom's bonds (the proton's relay: none; the surface: Si(100)-(2×1), with one F on each dimer atom; the site: 1; the bond: to *Si (a back bond); the atom's end groups: F; the atom's bonds to the solid: 3; the reacting element: Ge)", "what_changes": "the etchant", "here": "HF"}, {"series": "A molecule breaks one of a surface atom's bonds (the etchant: HF; the proton's relay: none; the surface: Si(100)-(2×1), with one F on each dimer atom; the site: 1; the atom's end groups: F; the atom's bonds to the solid: 3; the reacting element: Ge; the kind of bond: one to the solid)", "what_changes": "the bond", "here": "to *Si (a back bond)"}, {"series": "A molecule breaks one of a surface atom's bonds (the etchant: HF; the proton's relay: none; the surface: Si(100)-(2×1), with one F on each dimer atom; the site: 1; the bond: to *Si (a back bond); the atom's end groups: F; the atom's bonds to the solid: 3)", "what_changes": "the reacting element", "here": "Ge"}, {"series": "A molecule breaks one of a surface atom's bonds (the etchant: HF; the proton's relay: none; the surface: Si(100)-(2×1), with one F on each dimer atom; the site: 1; the atom's end groups at first: F; the reacting element: Ge; the kind of bond: one to the solid; the earlier steps' gas: F₂)", "what_changes": "the number of earlier steps on that atom, and where an atom has unlike bonds the one that breaks", "here": "0, (*Si)₂(*SiF)GeF, bond to *Si (a back bond)"}, {"series": "A molecule breaks one of a surface atom's bonds (the etchant: HX; the proton's relay: none; the surface: Si(100)-(2×1), with one X on each dimer atom; the site: 1; the bond: to *Si (a back bond); the atom's end groups: X; the atom's bonds to the solid: 3; the reacting element: Ge)", "what_changes": "the halogen X", "here": "F"}], "method": {"slab": "The slab was cut from the bulk crystal, with 7 atomic layers and an H-capped back. The lowest 2 layers and their H are held. For this record DFT relaxed all but the 32 held atoms of the slab's 80 (GeSi₅₅H₁₆F₈), in a periodic cell of 10.87 by 10.87 Å at 90° (1.18 nm²) that is 27.5 Å high.", "dft": "Plane-wave PAW DFT in our DFT code, with a cutoff of 570 eV (around which the plane waves fade out), a 2×2 mesh of k-points shifted from Γ by 0.5 and 0.5 of a step, Gaussian smearing of 0.01 eV and a dipole correction. Each gas is one molecule in a box, at the same cutoff. Structures were converged on r²SCAN+rVV10's own forces, to 0.03 eV/Å unless a doubt says otherwise, by our optimiser, in which a learned potential only chooses the next point. Each energy is then a single point with a search for lower electronic states, magnetic ones included. The values in HSE06-D3(BJ), rev-vdW-DF2, RPBE and ωB97M-V are such single points on r²SCAN+rVV10's structures, and not those methods' own minima or saddles. RPBE has no dispersion term, so can put a state that dispersion binds, as it does a large adsorbed molecule, far too high. VASP 6.6.1 repeated r²SCAN+rVV10's single points, with its own PAW datasets and a cutoff of 600 eV.", "search": "Paths were searched with the potential PET-MAD (PET-MAD-S 1.6, learned from r²SCAN without spin), with D3(BJ) added. From 2 choices of reacting atoms it relaxed 97 poses with the bonds half made, tried to climb from 3 of them to saddles, and drove the bonds from 10 other starts, and found 13 paths, repeats included. 3 of the lowest paths were then tried in DFT. The record gives one that runs downhill from the gas if there is one, and otherwise the lowest, preferring those without side reactions. Each saddle has a negative curvature in DFT, and was followed down on both sides. A lower path, or another reaction altogether, may exist. Any barrier between the gas and the path's start wasn't searched for in DFT. Beside those counts, a second search from 22 new starts, with another learned potential, offered DFT one further path. The path that is given came from it. The lowest product was also sought by a second search, from new starts.", "clusters": "A value “on a cluster” is the slab's in ωB97M-V, plus the named method's less ωB97M-V's on H16F2GeSi8, which is cut from each structure around the reacting atoms, with H on its 15 cut bonds. A gas is its own cluster. Those runs are our DFT code's, all-electron and scalar-relativistic, with the functionals in x2c-TZVPPall with added diffuse functions, and with no counterpoise correction. CCSD(T) is on restricted Hartree–Fock orbitals, with a frozen core and frozen natural orbitals, in x2c-TZVPPall, and MP2 adds the step to x2c-QZVPPall with diffuse functions, without extrapolating. Whatever the cluster leaves out, such as most of a molecule's binding by dispersion, stays the hybrid's. As a test of the cut, the change from r²SCAN+rVV10 to ωB97M-V in the barrier differs by 0.02 eV between cluster and slab, or 1% of that value.", "zero_point_terms": "They are harmonic, from the vibrations of 10 atoms at and around the reacting bonds, with all the others held.", "warnings": "The optimiser's points go through the program's interface for dynamics, which can warn of a trajectory's energy whenever the search jumps to an unrelated structure. A real change of electronic state at a given structure shows against its single point, and is then listed as a doubt."}, "known_errors": ["Where 17 saddles from the same search were set against experiments, mostly for small molecules on silicon and metals, r²SCAN+rVV10's energy from the gas was off by 0.38 eV on average (70% of their mean size), and too low in 16. Against seven measured activation energies of eliminations from silanes, halodisilanes and germanes in the gas, r²SCAN+rVV10 with zero-point terms was off by 0.18 eV on average (8%), and missed our mark on the changes between like reactions (0.28 eV off, or about 100% of their mean size). On those molecules ωB97M-V (7%) and CCSD(T) (5%) met our marks. The highest step of one atom's removal didn't predict the measured activation energies of eight whole etches of Si and SiO₂, and missed our mark. Three of those, all by halogens or their atoms, had a stage for which no path to a stable product was found, and the other five were off by 0.8 eV on average (about 80%).", "In a random 44 steps with a whole barrier, a harder search from another seed moved that by a mean 0.04 eV (3%), and lowered no highest saddle by over 0.05 eV, but in two it found only a barrier 0.3 or 0.5 eV (5 or 48%) higher. Of eight with a partial or stray path, it lowered one by 1.05 eV (75% of those barriers' mean). Of 11 with no barrier, it gave a saddle in one. ", "Energies are electronic ones, extrapolated to no smearing, with no zero-point, thermal or entropy terms and no spin–orbit coupling. They hold for this slab and coverage, and the slab's size wasn't varied for this case."], "reacting_bonds": {"mechanism_searched": "The reacting Ge atom gains F, and the Si atom from which it parts gains H.", "site_and_mechanism": "directly", "bonds_to_form": ["Ge49–F81", "Si48–H82"], "bonds_to_break": ["F81–H82", "Ge49–Si48"]}, "outcome": "One saddle was found on the path.", "values": [{"quantity": "barrier", "definition": "The energy of the saddle less that of the path's start.", "eV": {"r²SCAN+rVV10": 1.83, "CCSD(T) on a cluster": 2.2, "HSE06-D3(BJ)": 1.98, "rev-vdW-DF2": 1.76, "RPBE": 1.79, "ωB97M-V": 2.08, "r²SCAN+rVV10 in VASP": 1.84}, "agreement": "The slab's 4 methods with dispersion span 0.32 eV, or 17% of r²SCAN+rVV10's value.", "zero_point_term_to_add_eV": {"r²SCAN+rVV10": -0.14}}, {"quantity": "saddle's energy from the gas", "definition": "The energy of the saddle less that of the reactants apart. It's negative where the saddle lies below the gas's level.", "eV": {"r²SCAN+rVV10": 1.25, "CCSD(T) on a cluster": 1.7, "HSE06-D3(BJ)": 1.52, "rev-vdW-DF2": 1.26, "RPBE": 1.66, "ωB97M-V": 1.52, "r²SCAN+rVV10 in VASP": 1.25}, "agreement": "The slab's 4 methods with dispersion agree on the sign, and span 0.27 eV, or 22% of r²SCAN+rVV10's value. RPBE, without dispersion, has the same sign as r²SCAN+rVV10.", "zero_point_term_to_add_eV": {"r²SCAN+rVV10": -0.07}}, {"quantity": "reverse barrier", "definition": "The energy of the saddle less that of the path's end.", "eV": {"r²SCAN+rVV10": 1.26, "CCSD(T) on a cluster": 1.52, "HSE06-D3(BJ)": 1.24, "rev-vdW-DF2": 1.15, "RPBE": 1.14, "ωB97M-V": 1.47, "r²SCAN+rVV10 in VASP": 1.24}, "agreement": "The slab's 4 methods with dispersion span 0.32 eV, or 25% of r²SCAN+rVV10's value.", "zero_point_term_to_add_eV": {"r²SCAN+rVV10": -0.08}}, {"quantity": "adsorption energy", "definition": "The energy of the path's start less that of the reactants apart. It's negative where the gas binds, before it reacts. Only places near the reacting sites were searched.", "eV": {"r²SCAN+rVV10": -0.58, "CCSD(T) on a cluster": -0.5, "HSE06-D3(BJ)": -0.46, "rev-vdW-DF2": -0.5, "RPBE": -0.13, "ωB97M-V": -0.56, "r²SCAN+rVV10 in VASP": -0.59}, "agreement": "The slab's 4 methods with dispersion agree on the sign, and span 0.12 eV, or 21% of r²SCAN+rVV10's value. RPBE, without dispersion, has the same sign as r²SCAN+rVV10.", "zero_point_term_to_add_eV": {"r²SCAN+rVV10": 0.08}}, {"quantity": "reaction energy", "definition": "The energy of the path's end less that of the reactants apart. It's negative where the step releases energy. The product is the minimum in which this path ends, and may not be the lowest.", "eV": {"r²SCAN+rVV10": -0.01, "CCSD(T) on a cluster": 0.18, "HSE06-D3(BJ)": 0.27, "rev-vdW-DF2": 0.11, "RPBE": 0.51, "ωB97M-V": 0.04, "r²SCAN+rVV10 in VASP": 0.01}, "agreement": "The slab's 4 methods with dispersion lie on both sides of zero, and span 0.28 eV.", "zero_point_term_to_add_eV": {"r²SCAN+rVV10": 0.01}}], "rate_constants": {"about": "log₁₀ of rates in s⁻¹ over one saddle at one site, by harmonic transition-state theory. Each takes its method's energies, and r²SCAN+rVV10's quantum vibrations of the atoms that the zero-point terms cover, with those under 50 cm⁻¹ raised to that. The spread is that of the methods with dispersion. It isn't the whole error, since tunnelling, other paths, anharmonic motion and the other atoms' entropy are left out. None is given where a barrier is too low for the theory, or from a molecule that the method binds by under 3kT. They haven't been checked against measurements, and aren't rates of growth or etching.", "tables": [{"of": "From the gas over the saddle. It's for a free site and an ideal gas at 1 Torr, and holds while adsorbed molecules mostly desorb again. None is given where they would mostly fill the site.", "rates": [{"celsius": 25, "log10_per_second": {"r²SCAN+rVV10": -16.9, "CCSD(T) on a cluster": -24.4, "HSE06-D3(BJ)": -21.4, "rev-vdW-DF2": -17.0, "RPBE": -23.7, "ωB97M-V": -21.4}, "spread_in_decades": 7.5}, {"celsius": 250, "log10_per_second": {"r²SCAN+rVV10": -8.4, "CCSD(T) on a cluster": -12.7, "HSE06-D3(BJ)": -10.9, "rev-vdW-DF2": -8.4, "RPBE": -12.3, "ωB97M-V": -10.9}, "spread_in_decades": 4.3}, {"celsius": 600, "log10_per_second": {"r²SCAN+rVV10": -3.8, "CCSD(T) on a cluster": -6.3, "HSE06-D3(BJ)": -5.3, "rev-vdW-DF2": -3.8, "RPBE": -6.1, "ωB97M-V": -5.3}, "spread_in_decades": 2.5}]}, {"of": "From the path's start over the saddle. The molecule can desorb instead, so this doesn't rank gases by how readily they react.", "rates": [{"celsius": 25, "log10_per_second": {"r²SCAN+rVV10": -16.0, "CCSD(T) on a cluster": -22.3, "HSE06-D3(BJ)": -18.5, "rev-vdW-DF2": -14.8, "RPBE": null, "ωB97M-V": -20.2}, "spread_in_decades": 7.5}, {"celsius": 250, "log10_per_second": {"r²SCAN+rVV10": -3.7, "CCSD(T) on a cluster": -7.2, "HSE06-D3(BJ)": -5.1, "rev-vdW-DF2": -3.0, "RPBE": null, "ωB97M-V": -6.0}, "spread_in_decades": 4.2}, {"celsius": 600, "log10_per_second": {"r²SCAN+rVV10": 2.9, "CCSD(T) on a cluster": 0.8, "HSE06-D3(BJ)": 2.0, "rev-vdW-DF2": 3.3, "RPBE": null, "ωB97M-V": 1.5}, "spread_in_decades": 2.5}]}, {"of": "Backwards from the path's end over the saddle.", "rates": [{"celsius": 25, "log10_per_second": {"r²SCAN+rVV10": -7.3, "CCSD(T) on a cluster": -11.6, "HSE06-D3(BJ)": -7.0, "rev-vdW-DF2": -5.4, "RPBE": -5.3, "ωB97M-V": -10.9}, "spread_in_decades": 6.2}, {"celsius": 250, "log10_per_second": {"r²SCAN+rVV10": 1.5, "CCSD(T) on a cluster": -1.0, "HSE06-D3(BJ)": 1.6, "rev-vdW-DF2": 2.5, "RPBE": 2.6, "ωB97M-V": -0.6}, "spread_in_decades": 3.5}, {"celsius": 600, "log10_per_second": {"r²SCAN+rVV10": 6.2, "CCSD(T) on a cluster": 4.7, "HSE06-D3(BJ)": 6.3, "rev-vdW-DF2": 6.8, "RPBE": 6.8, "ωB97M-V": 4.9}, "spread_in_decades": 2.1}]}]}, "notes": ["A separate search over sites and conformers found no product of this equation alone that lies more than 0.05 eV below this path's.", "HSE06-D3(BJ)'s values are less sure, since the program warned of the saddle (dispersion reference change)."], "states": {"about": "All of these are r²SCAN+rVV10's, unless a key names another method. An atom's number is its place in the cell, and a bonded neighbour is any atom within about 1.3 times the sum of the covalent radii, which at a saddle can be a mere contact. Energies count from the surface before the step, with any arriving gas far away. An imaginary wavenumber is from DFT's curvature along a direction that the optimiser's model gave, so its size is a lower limit. Stiff vibrations are the harmonic ones above 1300 cm⁻¹, of the atoms around the reacting bonds alone. Bader's charges are left out where their basins were doubtful, and on a slab with covalent bonds between like atoms, where their signs can mislead. Löwdin's are on another scale, and are too positive by the electrons that their orbitals miss, as their mean shows. A slab's gap and edges are those of the whole thin slab at its k-points, surface states and underside included, so they aren't the material's own. Those points omit Γ, so they can overstate even the slab's gap, and serve only to compare states. Where a molecule has no bound empty level, its LUMO is a state of its box. The dipole is the whole cell's, and is positive where its positive end is on top.", "in_order": [{"state": "the surface before the step", "is": "a minimum", "lengths_Å": {"Ge49–Si48": 2.39}, "bonded_neighbours_Å": {"Si48": "Si56 2.35, Si36 2.36, Si33 2.36, Ge49 2.39", "Ge49": "F73 1.75, Si48 2.39, Si41 2.39, Si52 2.46"}, "loewdin_charges_e": {"Si48": -0.02, "Ge49": 0.53, "mean of all atoms": 0.04}, "gap_eV": {"r²SCAN+rVV10": 1.43, "HSE06-D3(BJ)": 1.88}, "band_edges_from_the_vacuum_eV": {"r²SCAN+rVV10": {"highest_filled": -6.86, "lowest_empty": -5.43}, "HSE06-D3(BJ)": {"highest_filled": -7.23, "lowest_empty": -5.35}}, "dipole_e_Å": -1.1}, {"state": "the arriving gas", "is": "a molecule of HF", "lengths_Å": {"F81–H82": 0.92}, "stiff_vibrations_per_cm": [4095], "bonded_neighbours_Å": {"F81": "H82 0.92", "H82": "F81 0.92"}, "loewdin_charges_e": {"F81": -0.46, "H82": 0.53, "mean of all atoms": 0.04}, "homo_lumo_gap_eV": {"r²SCAN+rVV10": 9.73, "HSE06-D3(BJ)": 10.74}}, {"state": "the path's start", "is": "a minimum", "energy_eV": -0.58, "lengths_Å": {"Ge49–F81": 3.31, "Si48–H82": 3.14, "F81–H82": 0.95, "Ge49–Si48": 2.38}, "stiff_vibrations_per_cm": [3568], "bonded_neighbours_Å": {"Si48": "Si56 2.35, Si36 2.35, Si33 2.36, Ge49 2.38", "Ge49": "F73 1.79, Si48 2.38, Si41 2.39, Si52 2.46", "F81": "H82 0.95", "H82": "F81 0.95"}, "loewdin_charges_e": {"Si48": 0.01, "Ge49": 0.47, "F81": -0.47, "H82": 0.49, "mean of all atoms": 0.04}, "gap_eV": {"r²SCAN+rVV10": 1.44, "HSE06-D3(BJ)": 1.89}, "dipole_e_Å": -1.0}, {"state": "the saddle", "is": "a saddle", "energy_eV": 1.25, "lengths_Å": {"Ge49–F81": 1.97, "Si48–H82": 1.88, "F81–H82": 1.11, "Ge49–Si48": 2.94}, "angles_deg": {"H82–F81–Ge49": 81, "Si48–Ge49–F81": 71, "F81–H82–Si48": 162, "Ge49–Si48–H82": 46}, "imaginary_wavenumber_per_cm": 660, "stiff_vibrations_per_cm": [1388], "bonded_neighbours_Å": {"Si48": "H82 1.88, Si56 2.34, Si36 2.36, Si33 2.36, Ge49 2.94", "Ge49": "F73 1.77, F81 1.97, Si41 2.39, Si52 2.44, Si48 2.94", "F81": "H82 1.11, Ge49 1.97", "H82": "F81 1.11, Si48 1.88"}, "loewdin_charges_e": {"Si48": -0.2, "Ge49": 0.78, "F81": -0.37, "H82": 0.32, "mean of all atoms": 0.04}, "gap_eV": {"r²SCAN+rVV10": 1.33, "HSE06-D3(BJ)": 1.76}, "dipole_e_Å": -1.09}, {"state": "the path's end", "is": "a minimum", "energy_eV": -0.01, "lengths_Å": {"Ge49–F81": 1.73, "Si48–H82": 1.48, "F81–H82": 2.33, "Ge49–Si48": 3.52}, "stiff_vibrations_per_cm": [2201], "bonded_neighbours_Å": {"Si48": "H82 1.48, Si33 2.34, Si36 2.35, Si56 2.35", "Ge49": "F81 1.73, F73 1.77, Si52 2.43, Si41 2.44", "F81": "Ge49 1.73", "H82": "Si48 1.48"}, "loewdin_charges_e": {"Si48": 0.12, "Ge49": 0.98, "F81": -0.46, "H82": -0.07, "mean of all atoms": 0.04}, "gap_eV": {"r²SCAN+rVV10": 1.55, "HSE06-D3(BJ)": 2.0}, "dipole_e_Å": -1.19}]}, "structures": {"about": "Positions in Å of the reacting groups and the atoms that hold them, with the vacuum along +z. The minima and saddles are r²SCAN+rVV10's. The slab is periodic in its plane, so two bonded atoms may be printed a cell apart.", "the path's start": "Si33 -0.01 5.44 12.46; Si36 2.71 2.71 12.25; Si41 4.16 6.79 13.72; Si48 1.37 3.99 13.70; Ge49 3.23 4.91 14.87; Si52 4.98 3.18 14.94; Si56 0.50 2.20 14.94; F73 2.66 5.35 16.52; F81 0.18 5.54 15.98; H82 1.02 5.52 16.41", "the saddle": "Si33 -0.02 5.41 12.46; Si36 2.72 2.77 12.32; Si41 4.19 6.81 13.70; Si48 1.38 4.04 13.78; Ge49 3.75 5.02 15.22; Si52 5.10 3.01 14.94; Si56 0.46 2.20 14.89; F73 4.72 5.58 16.59; F81 2.17 5.19 16.39; H82 1.67 4.79 15.48", "the path's end": "Si33 -0.07 5.44 12.38; Si36 2.73 2.75 12.26; Si41 4.22 6.78 13.83; Si48 1.27 3.98 13.63; Ge49 4.00 5.07 15.57; Si52 5.16 3.01 14.99; Si56 0.47 2.22 14.94; F73 5.30 5.61 16.65; F81 2.68 5.07 16.69; H82 2.07 4.93 14.44"}, "run_times": ["r²SCAN+rVV10 relaxation in our DFT code, with the learned potential PET-MAD choosing the steps, 8 runs (80 to 82 atoms): 29 to 165 s each on 16 vCPUs (AMD EPYC, Intel Xeon).", "r²SCAN+rVV10 single point in our DFT code, with a search for lower electronic states, 11 runs (80 to 82 atoms): 47 to 156 s each on 16 vCPUs (AMD EPYC, Intel Xeon).", "search for the step's paths with the learned potential PET-MAD and D3(BJ) (82 atoms): 475 s on 16 vCPUs (AMD EPYC).", "starts for a second search with the learned potential PET-MAD and D3(BJ) (82 atoms): 139 s on 8 vCPUs (Intel Xeon).", "searches for saddles and their ends with a learned potential, and not DFT (82 atoms): 50 s on one shared H100.", "single points on a second search's paths with the learned potential PET-MAD and D3(BJ) (82 atoms): 26 s on 4 vCPUs (Intel Xeon).", "r²SCAN+rVV10 relaxation of a molecule in our DFT code, with the learned potential PET-MAD choosing the steps (2 atoms): 11 s on 8 vCPUs (AMD EPYC).", "r²SCAN+rVV10 single point of a molecule in our DFT code, with a search for lower electronic states (2 atoms): 17 s on 8 vCPUs (AMD EPYC).", "r²SCAN+rVV10 search for saddles and their ends in our DFT code, with the learned potential PET-MAD choosing the steps (82 atoms): 615 s on 16 vCPUs (AMD EPYC).", "search for the lowest product with the learned potential PET-MAD and D3(BJ) (82 atoms): 140 s on 16 vCPUs (Intel Xeon).", "first guesses at the step's saddles with the learned potential PET-MAD and D3(BJ) (82 atoms): 265 s on 16 vCPUs (AMD EPYC).", "relaxations with a learned potential, and not DFT (82 atoms): 36 s on one shared H100.", "checks of the proposed structures with the learned potential PET-MAD and D3(BJ) (82 atoms): 11 s on 8 vCPUs (Intel Xeon).", "rev-vdW-DF2 single point of a molecule in our DFT code, with a search for lower electronic states (2 atoms): 9 s on 8 vCPUs (AMD EPYC).", "RPBE single point of a molecule in our DFT code, with a search for lower electronic states (2 atoms): 6 s on 8 vCPUs (AMD EPYC).", "HSE06-D3(BJ) single point of a molecule in our DFT code, with a search for lower electronic states (2 atoms): 12 s on 8 vCPUs (AMD EPYC).", "ωB97M-V single point of a molecule in our DFT code, with a search for lower electronic states (2 atoms): 30 s on 8 vCPUs (AMD EPYC).", "rev-vdW-DF2 single point in our DFT code, with a search for lower electronic states (80 atoms): 63 s on 16 vCPUs (Intel Xeon).", "RPBE single point in our DFT code, with a search for lower electronic states (80 atoms): 52 s on 16 vCPUs (AMD EPYC).", "HSE06-D3(BJ) single point in our DFT code, with a search for lower electronic states (80 atoms): 14 s on one H200.", "ωB97M-V single point in our DFT code, with a search for lower electronic states (80 atoms): 37 s on one H200.", "rev-vdW-DF2 single points on 3 structures in our DFT code, with a search for lower electronic states (82 atoms): 176 s on 16 vCPUs (AMD EPYC).", "RPBE single points on 3 structures in our DFT code, with a search for lower electronic states (82 atoms): 131 s on 16 vCPUs (AMD EPYC).", "HSE06-D3(BJ) single points on 3 structures in our DFT code, with a search for lower electronic states (82 atoms): 48 s on one H200.", "ωB97M-V single points on 3 structures in our DFT code, with a search for lower electronic states (82 atoms): 112 s on one H200.", "r²SCAN+rVV10 force constants by finite differences in our DFT code, 4 runs (80 to 82 atoms): 469 to 1,397 s each on 16 vCPUs (AMD EPYC, Intel Xeon).", "r²SCAN+rVV10 force constants by finite differences in our DFT code (2 atoms): 25 s on 8 vCPUs (AMD EPYC).", "single points of a molecule or a capped cluster in HSE06-D3(BJ), ωB97M-V, r²SCAN+rVV10, in a triple-zeta basis, in our DFT code, 5 runs (2 to 27 atoms): 3 to 76 s each on 8 vCPUs (AMD EPYC, Intel Xeon).", "CCSD(T) of a molecule or a capped cluster in a triple-zeta basis, with MP2 in a quadruple-zeta one, in our DFT code, 4 runs (25 to 27 atoms): 119 to 644 s each on 32 vCPUs (AMD EPYC, Intel Xeon).", "CCSD(T) of a molecule or a capped cluster in a triple-zeta basis, with MP2 in a quadruple-zeta one, in our DFT code (2 atoms): 4 s on 8 vCPUs (AMD EPYC)."]}